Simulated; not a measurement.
{"film": "amorphous In–Ga–Zn oxide (In:Ga:Zn = 1:4:1)", "defect": "an oxygen vacancy", "method": "Plane-wave PAW DFT in VASP 6.6.1, with the potentials In_d, Ga_d_GW, Zn, O and H, at 450 eV, in a periodic amorphous cell of about 72 metal atoms, made self-consistent at the one k-point (¼, ¼, ¼). Each run begins with a rough one in PBEsol, which in a charged cell gives a BRMIX warning, as it starts from neutral atoms. Every run is a single point at a structure that r²SCAN relaxed in our DFT code, in a cell that a learned potential had quenched. A defect's structure is a minimum from a search about one site. It needn't be the lowest there, nor its charge the stable one. The cell has one defect for about 100 O, and a uniform background cancels any charge. Its O are matched to the perfect film's by the least movement, which also names any vacant site, and a distance from the defect is from the nearest of that site and its H. r²SCAN and LAK are meta-GGAs, and HSE06 is a screened hybrid. A quadrupole coupling, as NMR sees it, is C_Q = eQV_zz/h, where V_zz is the largest principal value in size of the electric field gradient at the nucleus, with the atoms at rest and no spin. η is that tensor's asymmetry, from 0 to 1, and near 1 the sign of C_Q means little. Q is 2.85783 for ²H, −25.58 for ¹⁷O, 772 for ¹¹⁵In, 107 for ⁷¹Ga and 122 for ⁶⁷Zn, in mb (Pyykkö, Mol. Phys. 116, 1328, 2018), the last good to 8%. The cores are frozen, so their polarisation is left out. The atoms described are any H, any hydroxyl's O, the nearest metal to any H on metal and, where electrons are trapped, the nearby metal or pair of metals whose spheres gain most s electrons in r²SCAN. Beside an H, those must also match the metals that hold the electrons in our DFT code. If that leaves no O or no metal, the most changed one is added, which is that within 4 Å whose 1s level the defect moves most, up or down. In, Ga and Zn count as bonded to O within 2.65, 2.35 and 2.5 Å, and to H within 2.45, 2.2 and 2.25, and H to O within 1.3.", "film's_making": "The film is modelled by 8 cubic, periodic and stoichiometric cells of 174 atoms, with no surface and no hydrogen of their own. A learned potential cooled each from a melt, at 10 K/ps from 1,900 to 700 K, at no pressure. r²SCAN relaxed the cells to zero pressure, though a cube keeps a shear stress of about 1 GPa, and aged them: it put a vacancy (neutral, and +2) or a proton at each O, or a hydride beside each metal atom, relaxed, undid that and relaxed again, and kept any form that was over 0.04 eV lower with no O–O or metal–metal bond. A wider search can still find lower ones. A sputtered or ALD film isn't made so, and its structure may differ.", "known_errors": "Against PySCF's r²SCAN with all electrons in 11 small molecules, the gradients at In, Ga and Zn were on average 10 to 12% too small with the usual potentials, and 2 to 4% with semicore ones, which free the next s and p shells. With either they were about 4% too small at O, and 3% too large at H. In four cells of amorphous InGaZnO₄, semicore potentials raised In's by 10%, Ga's by 9% and Zn's by 4%. No value here is corrected for that. In five defects' cells with the usual potentials, a cutoff of 600 eV or four k-points moved an element's in r²SCAN by under 1% on average. No larger cell was tried, and no second code has repeated a film.", "lab_check": "Against seven measured couplings of Zn, Ga and O in crystalline oxides and hydroxides, r²SCAN's median miss was 20%, which misses our bar of 15%, LAK's 20% and HSE06's 18%. r²SCAN's were 20 to 26% too small at three Ga, 43% at the one Zn, and up to 17% too large at three O. With semicore potentials, which we tried afterwards, its median miss was 18%. We found none at In or H, or in a film.", "series": "Quadrupole couplings: oxygen vacancies in amorphous In–Ga–Zn oxide (In:Ga:Zn = 1:4:1)", "cell": {"name": "cell 8, site 169", "atoms_with_no_defect": "In12 Ga48 Zn12 O102", "side_Å": 12.8, "film's_density_g/cm³": 5.53}, "charge": "0", "metals_about_the_vacant_site_in_the_perfect_film": "InGa2Zn", "atoms_within_4_Å_of_the_defect_or_described_below,_by_their_numbers_in_this_cell,_xyz_in_Å": "the vacant site: 0.00 0.00 0.00; Ga 58: -0.85 -0.51 -1.15; Zn 62: 1.58 -0.71 -0.48; In 5: -1.20 -1.29 1.51; O 83: -2.44 -0.37 0.08; Ga 36: 0.46 2.74 0.32; O 95: -1.09 2.37 1.28; O 92: 2.44 -0.95 1.33; O 149: 0.62 2.44 -1.53; O 124: 1.76 1.97 1.35; O 97: -1.35 -2.30 -1.44; O 165: 2.72 0.74 -1.13; O 155: 0.37 -1.04 2.88; O 85: 0.31 -2.95 0.91; Zn 71: 1.42 0.66 2.73; O 127: -1.32 0.17 -2.90; O 125: 1.75 -2.26 -1.64; Ga 39: -0.66 1.96 -2.84; O 171: -2.12 2.30 -1.66; O 104: -2.20 0.15 2.88; Ga 45: 3.29 1.71 0.31; Ga 22: 1.66 -2.51 2.20; In 9: 0.21 -3.68 -1.09; Ga 51: 2.27 1.80 -2.62", "nuclei": [{"nucleus": "¹⁷O of atom 171", "is": "the most changed O within 4 Å", "neighbours_(and_how_many_O_each_metal_has)": "Ga at 1.91 Å (5 O), In at 2.06 Å (5 O), In at 2.15 Å (5 O)", "from_the_defect_Å": 3.54, "in_the_perfect_film": "Ga at 1.99 Å (5 O), Ga at 2.00 Å (5 O), In at 2.11 Å (5 O)", "moved_from_there_Å": 0.68, "in_the_perfect_film_in_r²SCAN": {"C_Q_MHz": 3.4, "η": 0.81}, "C_Q_MHz": {"r²SCAN": -3.68, "LAK": -3.47, "HSE06": -3.85}, "η": {"r²SCAN": 0.91, "LAK": 0.86, "HSE06": 0.95}}, {"nucleus": "⁷¹Ga of atom 58", "is": "a metal with a share of the trapped electrons", "neighbours": "O at 1.88, 1.93 and 2.01 Å; nearest metal Zn at 2.54 Å", "from_the_defect_Å": 1.52, "in_the_perfect_film": "O at 1.88, 1.92, 1.95, 1.97 and 1.99 Å; nearest metal Ga at 2.79 Å", "moved_from_there_Å": 0.68, "s_electrons_gained_in_r²SCAN": 0.18, "in_the_perfect_film_in_r²SCAN": {"C_Q_MHz": 13.3, "η": 0.27}, "C_Q_MHz": {"r²SCAN": -26.4, "LAK": -27.8, "HSE06": -27.5}, "η": {"r²SCAN": 0.48, "LAK": 0.45, "HSE06": 0.48}}], "other_atoms_within_4_Å": {"columns": "the atom (and its neighbours), its distance from the defect in Å, C_Q in MHz in the perfect film in r²SCAN, the same here in r²SCAN, LAK and HSE06, and η here in r²SCAN", "rows": ["Zn 62 (3 O, was 4 O) 1.80 20.1 -11.5 -11.2 -11.4 0.16", "In 5 (5 O, was 6 O) 2.32 154 -212 -208 -224 0.48", "O 83 (InGa2, was In2Ga2) 2.46 3.99 4.54 4.26 4.63 0.46", "Ga 36 (4 O) 2.80 13.9 13.9 13.9 14.7 0.96", "O 95 (InGa2) 2.91 6.35 5.92 -5.63 6.13 0.98", "O 92 (Ga2Zn2) 2.94 4.51 4.58 4.36 4.69 0.58", "O 149 (Ga3Zn) 2.95 -3.83 -3.51 -3.38 -3.62 0.22", "O 124 (Ga2Zn) 2.97 4.60 4.87 4.53 5.02 0.32", "O 97 (InGa2) 3.03 5.40 4.18 3.89 4.38 0.80", "O 165 (Ga2Zn) 3.04 5.37 5.42 5.19 5.52 0.46", "O 155 (In2GaZn) 3.09 1.62 1.12 0.98 1.27 0.21", "O 85 (In2Ga2) 3.10 -1.55 -1.29 -1.22 -1.38 0.47", "Zn 71 (5 O) 3.14 -17.5 -19.5 -19.9 -20.0 0.26", "O 127 (Ga3) 3.19 4.00 4.75 4.54 4.83 0.56", "O 125 (InGaZn) 3.29 5.02 4.42 4.10 4.63 0.61", "Ga 39 (5 O) 3.52 -7.2 12.1 12.0 12.5 0.27", "O 104 (In3Ga) 3.62 3.30 3.42 3.16 3.60 0.71", "Ga 45 (4 O) 3.72 -4.8 5.1 5.2 5.3 0.73", "Ga 22 (6 O) 3.73 20.6 22.9 23.2 23.5 0.32", "In 9 (6 O) 3.85 -58 -121 -120 -126 0.33", "Ga 51 (5 O) 3.90 -19.7 -21.2 -21.3 -22.0 0.69"]}, "run_times": ["r²SCAN ground state, with core levels and field gradients, in VASP, 2 runs (173 to 174 atoms): 725 to 799 s each on 16 vCPUs (AMD EPYC, Intel Xeon).", "LAK ground state, with core levels and field gradients, in VASP (173 atoms): 820 s on 16 vCPUs (AMD EPYC).", "HSE06 ground state, with core levels and field gradients, in VASP (173 atoms): 3,080 s on 16 vCPUs (AMD EPYC)."]}